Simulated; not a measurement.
{"material": "amorphous SiO₂/largely crystalline HfO₂ with an oxide layer of 50% Mg and 50% Nb", "family": "dipole layers between amorphous silica and largely crystalline hafnia", "design": {"dopant": "Nb", "codopant": "Mg", "share": 50}, "added_cations_1e14_per_cm2": {"Mg": 3.63, "Nb": 3.63}, "method": "Learned potentials made this structure. NEP89 quenched the two films, and PET-MAD relaxed them, and then, with every mass set to 25 u, melted the middle of the stack at 5000 K, held it at 3200 K for 4.5 ps, cooled it to 1400 K in 9 ps and then to 100 K, and relaxed it. r²SCAN at 500 eV (PAW, Γ point, dipole correction) then relaxed it for up to 12 steps, towards 0.12 eV/Å. Atoms tagged 0 stayed where the potentials put them, and those tagged 2 moved as one body. The undoped stacks' and crystalline oxides' values were calculated beforehand in the DFT code, with the same PAW files. A threshold shift is the vacuum step of a blank, which is the same stack with a layer of HfO₂, less this stack's.", "check_against_measurements": "This method missed its check: for six elements, differences between mean shifts were 0.32 V off, where 0.25 was allowed and predicting no change gives 0.44. That supports a large change's direction, and not its size. The other quantities are unchecked. No measured shift was compared for Nb.", "limits": "There is no silicon channel, gate metal or fixed charge, and the layer was put at the interface by hand. The potentials have no explicit long-range electrostatics. PET-MAD's energies favour large dipoles more than r²SCAN's do, so it probably exaggerates differences between layers. The slab's free faces can set its gap. The melt's height is fixed by an assumed volume for each oxide, which the added thickness mostly repeats.", "note": "This is one small glass. Its step scatters from glass to glass by 0.6 to 1.2 V, depending on the layer, so only the mean of many is a prediction. A state's shares are as the DFT code divides it among the atoms, and another division would give other shares.", "zero_of_the_shifts": "The blank only adds HfO₂ to HfO₂, which should shift nothing, yet its vacuum step lies 0.26 ± 0.05 V from that of the stack with no layer, for an unknown cause. So the zero of these shifts is unsure by about that much, and those from the blank were mostly more negative than the measured ones. This layer's mean shift is negative from the blank and positive from the stack with no layer, so the calculation doesn't show which way it moves a threshold.", "threshold_shift_of_all_cells_V": {"mean": -0.062, "standard_error": 0.082, "cells": 128, "mean_from_the_stack_with_no_layer": 0.203}, "r2SCAN": {"vacuum_step_hafnia_less_silica_eV": 0.185, "slab_gap_eV": 2.735, "highest_filled_state_shares": {"O": 0.95, "Si": 0.0, "Hf": 0.05, "Mg": 0.0, "Nb": 0.0}, "lowest_empty_state_shares": {"O": 0.33, "Si": 0.02, "Hf": 0.01, "Mg": 0.0, "Nb": 0.64}, "threshold_shift_V": -1.685, "largest_force_left_eV_per_angstrom": 0.077, "dopants": {"Mg": {"effective_coordination_number": 4.44, "oxygen_bond_angstrom": 2.049, "share_of_its_oxygens_on_Si": 0.5, "share_of_its_oxygens_on_Hf": 0.56}, "Nb": {"effective_coordination_number": 4.67, "oxygen_bond_angstrom": 1.927, "share_of_its_oxygens_on_Si": 0.3, "share_of_its_oxygens_on_Hf": 0.6}}, "Si_O_Si_bridges": 42, "oxygens_on_one_Si": 12, "O_O_bonds": 0}, "structure_from_the_learned_potentials": {"cell_angstrom": [10.5, 10.5, 29.0], "elements": "O Si O O O O Si O O O Si O O O Si O O Si O Si O Si O O O Si O Si Si O Si Si O O O O Si O O O O O Si O O O O O Si Si Si Si O O O O O O O O Si O O Si Si Si O O Si O Si O O Hf O Hf Hf Hf Hf O Hf O Hf Hf O O Hf O Hf O Hf O Hf O O Hf O O O Hf O Hf O O O O O O O O O O Hf O O O O O O O O O O O Hf Hf Hf O Hf O O Hf O O O O Hf O Hf O Hf O O O Mg O O Mg O Mg O Nb Nb O O O Nb Mg O O Nb O O O O O", "tags": "0101000010011010010001010111010000100011110111101101010110111110100100111122112212211212121122221111122122211221212221111222122111121211122221211111111111111111111111", "positions_angstrom": [[2.121, 7.28, 5.276], [6.521, 9.163, 9.936], [10.264, 1.556, 8.011], [6.928, 4.543, 13.534], [2.691, 8.242, 7.765], [8.355, 8.876, 6.831], [4.831, 10.38, 6.16], [0.05, 10.174, 6.05], [0.473, 2.517, 13.801], [6.27, 8.581, 8.398], [0.687, 0.964, 6.787], [3.176, 9.108, 11.517], [1.525, 2.49, 9.894], [10.127, 7.461, 5.647], [1.757, 8.46, 11.284], [0.096, 8.623, 8.063], [5.405, 4.219, 6.426], [5.061, 4.456, 9.897], [1.073, 3.748, 7.616], [0.381, 2.865, 8.77], [3.674, 9.359, 5.581], [9.936, 4.626, 10.951], [3.021, 3.514, 5.753], [7.878, 8.312, 10.271], [0.8, 4.905, 5.292], [7.281, 3.9, 14.987], [7.586, 4.91, 16.171], [4.003, 6.607, 14.553], [0.868, 6.426, 5.86], [5.635, 2.898, 9.944], [1.425, 3.586, 6.041], [3.498, 0.993, 8.382], [4.831, 1.484, 5.686], [4.603, 10.494, 7.752], [8.599, 3.002, 14.614], [6.742, 6.724, 6.669], [9.913, 8.779, 6.601], [4.023, 2.496, 7.984], [3.782, 0.908, 9.974], [3.454, 4.437, 10.155], [0.094, 10.227, 13.951], [9.271, 6.13, 11.017], [6.857, 8.356, 6.913], [5.672, 8.998, 11.369], [1.017, 7.877, 12.648], [9.798, 3.846, 9.511], [5.866, 5.112, 11.123], [1.055, 6.288, 7.478], [6.184, 5.611, 12.615], [8.364, 7.414, 11.532], [1.317, 7.613, 8.368], [10.496, 9.214, 12.749], [0.813, 2.128, 5.638], [0.764, 9.865, 11.367], [2.126, 0.716, 7.53], [10.059, 5.108, 13.863], [2.812, 2.7, 12.06], [6.137, 9.443, 5.916], [9.284, 3.6, 12.027], [1.506, 7.531, 9.984], [5.386, 1.382, 10.484], [1.062, 4.71, 11.23], [4.515, 0.363, 16.306], [5.452, 5.758, 7.039], [9.743, 3.506, 13.596], [3.242, 7.932, 6.248], [4.287, 6.706, 6.432], [6.458, 0.323, 9.843], [4.372, 2.923, 6.441], [5.309, 5.519, 8.646], [2.252, 3.641, 10.902], [2.429, 6.357, 14.222], [7.841, 1.928, 19.82], [7.762, 5.608, 18.178], [2.585, 3.303, 21.703], [4.336, 4.717, 22.189], [4.376, 5.772, 18.295], [0.893, 0.459, 18.401], [4.335, 9.964, 22.202], [6.09, 5.829, 21.908], [6.112, 8.24, 19.592], [9.584, 3.299, 21.707], [0.835, 4.714, 22.189], [2.565, 8.249, 19.615], [2.955, 2.679, 15.03], [2.585, 0.577, 21.906], [9.557, 8.201, 19.564], [4.334, 8.59, 23.674], [1.633, 1.222, 14.717], [7.832, 3.342, 23.662], [4.241, 0.336, 18.388], [4.298, 4.464, 20.051], [9.586, 2.048, 23.291], [2.585, 8.551, 21.719], [4.332, 3.345, 23.66], [0.836, 9.963, 22.202], [6.114, 6.883, 17.975], [7.918, 9.662, 20.065], [4.449, 1.9, 19.726], [0.816, 5.692, 18.396], [6.093, 9.72, 18.238], [7.837, 4.715, 22.192], [0.835, 6.149, 23.72], [0.809, 9.694, 20.046], [4.336, 0.906, 23.719], [6.083, 3.305, 21.705], [6.083, 8.552, 21.719], [2.718, 4.311, 17.994], [2.535, 6.819, 18.111], [0.836, 0.905, 23.721], [0.838, 3.343, 23.659], [9.594, 1.574, 18.189], [2.586, 7.296, 23.298], [0.892, 4.45, 20.03], [7.841, 6.149, 23.722], [9.585, 0.572, 21.911], [6.088, 0.577, 21.908], [7.854, 4.43, 19.98], [9.592, 9.536, 17.99], [9.569, 6.718, 18.022], [0.79, 7.156, 19.864], [9.587, 5.827, 21.904], [9.584, 8.548, 21.717], [4.336, 6.15, 23.718], [6.1, 3.072, 19.588], [7.834, 9.962, 22.204], [6.086, 2.053, 23.289], [4.769, 5.845, 13.338], [2.651, 3.064, 19.587], [4.362, 7.159, 19.799], [2.586, 9.611, 18.141], [2.586, 2.053, 23.288], [4.287, 9.664, 20.086], [2.584, 5.829, 21.904], [10.279, 7.864, 15.298], [9.63, 4.198, 18.185], [7.91, 0.353, 18.413], [7.836, 0.904, 23.724], [9.587, 7.295, 23.298], [0.836, 8.59, 23.674], [6.087, 7.298, 23.3], [0.987, 5.342, 16.26], [7.831, 8.589, 23.675], [4.352, 8.184, 14.173], [2.446, 0.739, 11.518], [7.149, 6.891, 12.455], [7.86, 0.128, 16.222], [2.772, 4.308, 16.043], [2.575, 1.609, 18.145], [9.759, 9.735, 15.895], [5.177, 1.222, 12.06], [9.579, 2.978, 19.572], [0.615, 6.368, 14.778], [7.825, 7.125, 19.77], [5.96, 4.381, 18.139], [0.804, 0.482, 16.32], [4.715, 9.632, 12.964], [4.178, 2.295, 13.503], [4.185, 5.846, 15.976], [6.307, 1.682, 17.736], [6.186, 0.959, 15.885], [6.061, 2.729, 15.087], [0.79, 1.997, 19.868], [9.074, 8.529, 12.486], [5.912, 10.416, 14.122], [3.126, 0.363, 13.461]]}, "structure_after_r2SCAN": {"cell_angstrom": [10.5, 10.5, 29.0], "elements": "O Si O O O O Si O O O Si O O O Si O O Si O Si O Si O O O Si O Si Si O Si Si O O O O Si O O O O O Si O O O O O Si Si Si Si O O O O O O O O Si O O Si Si Si O O Si O Si O O Hf O Hf Hf Hf Hf O Hf O Hf Hf O O Hf O Hf O Hf O Hf O O Hf O O O Hf O Hf O O O O O O O O O O Hf O O O O O O O O O O O Hf Hf Hf O Hf O O Hf O O O O Hf O Hf O Hf O O O Mg O O Mg O Mg O Nb Nb O O O Nb Mg O O Nb O O O O O", "tags": "0101000010011010010001010111010000100011110111101101010110111110100100111122112212211212121122221111122122211221212221111222122111121211122221211111111111111111111111", "positions_angstrom": [[2.121, 7.28, 5.276], [6.586, 9.127, 9.925], [10.264, 1.556, 8.011], [7.048, 4.416, 13.417], [2.691, 8.242, 7.765], [8.355, 8.876, 6.831], [4.831, 10.38, 6.16], [0.05, 10.174, 6.05], [0.596, 2.434, 13.735], [6.27, 8.581, 8.398], [0.687, 0.964, 6.787], [3.259, 9.054, 11.408], [1.559, 2.475, 9.848], [10.127, 7.461, 5.647], [1.84, 8.4, 11.24], [0.096, 8.623, 8.063], [5.405, 4.219, 6.426], [5.124, 4.415, 9.876], [1.073, 3.748, 7.616], [0.381, 2.865, 8.77], [3.674, 9.359, 5.581], [9.997, 4.572, 10.947], [3.021, 3.514, 5.753], [7.94, 8.248, 10.217], [0.8, 4.905, 5.292], [7.378, 3.758, 14.87], [7.717, 4.779, 16.027], [4.099, 6.462, 14.431], [0.868, 6.426, 5.86], [5.694, 2.852, 9.888], [1.425, 3.586, 6.041], [3.498, 0.993, 8.382], [4.831, 1.484, 5.686], [4.603, 10.494, 7.752], [8.687, 2.84, 14.515], [6.742, 6.724, 6.669], [9.913, 8.779, 6.601], [4.023, 2.496, 7.984], [3.832, 0.89, 9.958], [3.53, 4.387, 10.194], [0.176, 10.18, 13.86], [9.332, 6.07, 10.997], [6.857, 8.356, 6.913], [5.742, 8.917, 11.322], [1.106, 7.823, 12.605], [9.809, 3.848, 9.486], [6.028, 5.059, 11.03], [1.055, 6.288, 7.478], [6.31, 5.516, 12.54], [8.428, 7.359, 11.489], [1.317, 7.613, 8.368], [10.574, 9.153, 12.681], [0.813, 2.128, 5.638], [0.844, 9.796, 11.303], [2.126, 0.716, 7.53], [10.122, 4.993, 13.781], [2.871, 2.598, 12.025], [6.137, 9.443, 5.916], [9.374, 3.476, 11.963], [1.521, 7.465, 9.962], [5.452, 1.342, 10.448], [1.123, 4.651, 11.213], [4.724, 0.202, 16.179], [5.452, 5.758, 7.039], [9.839, 3.384, 13.532], [3.242, 7.932, 6.248], [4.287, 6.706, 6.432], [6.531, 0.285, 9.82], [4.372, 2.923, 6.441], [5.309, 5.519, 8.646], [2.308, 3.572, 10.895], [2.539, 6.194, 14.056], [8.044, 1.677, 19.699], [7.937, 5.403, 18.051], [2.776, 3.022, 21.549], [4.526, 4.436, 22.035], [4.557, 5.545, 18.178], [1.064, 0.222, 18.289], [4.526, 9.684, 22.048], [6.28, 5.548, 21.755], [6.286, 8.023, 19.432], [9.774, 3.019, 21.553], [1.026, 4.434, 22.035], [2.742, 7.996, 19.471], [3.077, 2.543, 14.957], [2.775, 0.296, 21.752], [9.739, 7.956, 19.417], [4.524, 8.31, 23.52], [1.747, 1.107, 14.644], [8.022, 3.061, 23.508], [4.383, 0.082, 18.239], [4.48, 4.2, 19.89], [9.776, 1.768, 23.137], [2.775, 8.27, 21.565], [4.522, 3.064, 23.506], [1.027, 9.682, 22.048], [6.277, 6.682, 17.826], [8.106, 9.406, 19.904], [4.654, 1.649, 19.54], [0.992, 5.461, 18.265], [6.277, 9.548, 18.094], [8.028, 4.434, 22.038], [1.025, 5.868, 23.566], [0.989, 9.422, 19.896], [4.526, 0.625, 23.565], [6.273, 3.024, 21.551], [6.273, 8.272, 21.565], [2.871, 4.09, 17.849], [2.716, 6.589, 17.977], [1.026, 0.624, 23.567], [1.028, 3.063, 23.506], [9.782, 1.358, 18.03], [2.776, 7.015, 23.144], [1.066, 4.177, 19.871], [8.031, 5.868, 23.569], [9.776, 0.291, 21.757], [6.278, 0.297, 21.755], [8.055, 4.175, 19.822], [9.774, 9.323, 17.847], [9.752, 6.504, 17.873], [0.966, 6.891, 19.729], [9.777, 5.546, 21.751], [9.774, 8.268, 21.564], [4.526, 5.869, 23.564], [6.299, 2.833, 19.438], [8.024, 9.682, 22.05], [6.276, 1.772, 23.136], [4.873, 5.713, 13.216], [2.835, 2.82, 19.435], [4.549, 6.908, 19.669], [2.755, 9.364, 17.989], [2.777, 1.773, 23.134], [4.471, 9.399, 19.922], [2.774, 5.548, 21.75], [10.438, 7.754, 15.171], [9.82, 3.973, 18.025], [8.111, 0.131, 18.282], [8.026, 0.623, 23.57], [9.777, 7.014, 23.144], [1.026, 8.31, 23.52], [6.278, 7.017, 23.146], [1.134, 5.216, 16.114], [8.021, 8.308, 23.522], [4.432, 8.048, 14.088], [2.54, 0.635, 11.506], [7.234, 6.83, 12.434], [8.043, -0.068, 16.068], [2.901, 4.188, 15.915], [2.741, 1.371, 18.006], [9.907, 9.59, 15.787], [5.25, 1.167, 12.017], [9.771, 2.749, 19.42], [0.732, 6.245, 14.648], [7.995, 6.88, 19.617], [6.154, 4.172, 18.004], [0.986, 0.289, 16.213], [4.814, 9.526, 12.937], [4.298, 2.221, 13.454], [4.308, 5.694, 15.838], [6.588, 1.546, 17.577], [6.395, 0.822, 15.796], [6.163, 2.59, 14.964], [0.968, 1.735, 19.738], [9.155, 8.475, 12.416], [6.082, 10.261, 13.993], [3.234, 0.228, 13.416]]}, "run_times": ["melt and quench of 2 cells with the learned potential PET-MAD, 64 runs (166 atoms): 3,460 to 5,289 s each on 4 vCPUs (AMD EPYC).", "r²SCAN relaxation, 128 runs (166 atoms): 103 to 1,461 s each on 16 vCPUs (AMD EPYC, Intel Xeon).", "HSE06 single point, 4 runs (166 atoms): 423 to 511 s each on 16 vCPUs (AMD EPYC)."]}